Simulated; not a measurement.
{"formula": "Ag2In2Te3S", "space_group": "C2", "property": "point defect", "of": {"defect": "Te vacancy", "site": ["Te", "2a", 0, 0.735, 0]}, "method": {"name": "r²SCAN+rVV10 supercell at one k-point, searched from several starting structures in PBEsol, corrected for its size, and set against HSE06's band edges", "program": "VASP 6.6.1, with our DFT code for the band edges and the permittivity, and pydefect 0.10.1 for the correction", "known_error": "Seven anion vacancies' levels were 0.6 eV from measured ones on average; formation energies were 0.5 eV off for Schottky and Frenkel pairs, nearly all in halides, and a like calculation of neutral oxygen vacancies was 0.8 eV off."}, "notes": ["Charges from +2 to −2 were calculated, in a supercell of 48 atoms whose images lie 11.8 Å apart. There, at one mean-value k-point, away from Γ, VASP relaxed 14 defect structures with PBEsol, and then, with r²SCAN+rVV10, the best at each charge that the defect held. A relaxation stops, often at its first step in the second functional, once it is predicted to gain under 4 meV more in the first or 8 meV in the second, and that gain is counted. One that runs out of steps may have up to 50 meV left. The size correction (after Kumagai and Oba) uses a static permittivity of 11.6 to 12.4 by axis. Of two sites it is on the one that is lowest at a charge of +2, by 0.23 eV in PBEsol. Its other charges were started only there, and on another site its levels may differ.", "The remaining notes are on the crystal's structure and ground state.", "r²SCAN+rVV10 puts Cu's and Ag's filled d levels too high, so such a compound's gap is typically 0.6 to 1.1 eV too narrow, and can close.", "With spin–orbit coupling a gap in r²SCAN+rVV10 is usually too narrow, so it needn't be nearer the real one than the gap without."], "caution": "Some of these results are doubtful; see the notes after them.", "structure": {"cell": {"a": 13.753, "b": 6.366, "c": 6.272, "beta": 116.12}, "sites": [["Ag", "4c", 0.1113, 0, 0.8247], ["In", "4c", 0.1216, 0.4691, 0.3816], ["Te", "2a", 0, 0.735, 0], ["Te", "4c", 0.248, 0.2225, 0.2353], ["S", "2b", 0, 0.2532, 0.5]], "relaxed_in": "r²SCAN+rVV10", "starting_structure": "a calculated one, made by putting other elements into a structure from the Materials Project or the Crystallography Open Database and relaxing it with the learned potential PET-OMat"}, "values": {"host_band_gap_eV": 1.06, "stable_charges": [2, 0, -2], "further_charges_may_be_stable": true, "transition_levels": [{"charges": "+2/0", "above_valence_band_eV": 0.16, "below_conduction_band_eV": 0.9}, {"charges": "0/-2", "above_valence_band_eV": 1.01, "below_conduction_band_eV": 0.06}], "formation_energy_with_fermi_level_at_valence_band_top_eV": {"+2": 1.38, "0": 1.7, "-2": 3.71}, "formation_energy_with_fermi_level_in_mid_gap_eV": 1.7, "growth_for_these_energies": {"favours_the_defect": "most", "chemical_potentials_from_elements_at_0_K_eV": {"Te": -0.24}, "in_equilibrium_with": ["the phases into which the crystal would decompose, in its place", "elemental Ag", "solid Ag₂Te from the Materials Project"]}, "opposite_growth": {"chemical_potentials_from_elements_at_0_K_eV": {"Te": 0.0}, "in_equilibrium_with": ["the phases into which the crystal would decompose, in its place", "elemental Te"], "adds_to_formation_energy_eV": 0.24}}, "ground_state": {"method": "r²SCAN+rVV10", "program": "our DFT code", "energy_above_hull_meV_per_atom": 22, "magnetic_order": "none"}, "notes_on_the_results": {"notes": ["Aligned by the mean electrostatic potential, HSE06's valence-band top lies 0.29 eV below r²SCAN+rVV10's, and its conduction-band bottom 0.18 eV above r²SCAN+rVV10's, whose gap is 0.59 eV with the supercell's settings. These values leave out spin–orbit coupling, which narrows the ground state's gap by 0.11 eV. Unless it is said below, a deep level stays put while those edges move, so its depth changes by that edge's shift.", "The level (+2/0) takes more than one electron at once (negative U), and there the charge +1 lies 0.72 eV higher with its electron self-trapped (and its self-interaction taken out). The level (0/−2) takes more than one electron at once, and there the charge −1 lies at most 0.06 eV higher (which is what a free electron adds to the charge of 0), so the size of any negative U isn't known.", "At a charge of +2, one In atom nearby moves 1.0 Å away from the site, and then has 1 S at 2.44 Å and 2 Te at 2.74 Å, while one other In atom moves 0.9 Å away from the site. At a charge of 0, its 2 nearest In (at first 2.80 Å away) move about 0.55 Å inwards, and its 2 nearest Ag (at first 2.81 Å away) move about 0.55 Å outwards. At a charge of −2, one Ag atom nearby moves 1.1 Å towards the site, and then has 1 In at 2.81 Å, 2 Te at 2.92 to 3.04 Å, 1 Ag at 2.94 Å and 1 S at 2.96 Å, while one other Ag atom moves 1.0 Å towards the site.", "These energies put the crystal 22 meV per atom above its competing phases of other formulas, which is within the functional's error, so it is taken as level with them, which narrows the chemical potentials' range or fixes them.", "That near the valence-band top, and at so high a charge, (+2/0) may not lie in the gap at all, given the error of the correction for the cell's size. That near the conduction-band bottom, and at so high a charge, (0/−2) may not lie in the gap at all, given the error of the correction for the cell's size.", "These further numbers aren't settled. The distortion that traps the electron costs 0.24 eV, so that its light would peak at 0.63 eV.", "A separate search, for the crystal's doping limits, found this defect lower, with a formation energy at the valence-band top of 3.55 eV at a charge of −2, though perhaps on another site. So a stable charge or a level may be missing or wrong here.", "With the Fermi level at the valence-band top, the formation energy is 2.25 eV at a charge of +1. By these runs that charge is never stable.", "The level (+2/0) lies inside r²SCAN's own valence band, and would leave the gap if it moved with that edge to HSE06's. The level (0/−2) lies inside r²SCAN's own conduction band, and would leave the gap if it moved with that edge to HSE06's. Only the nearest neighbours are listed, so longer bonds may be left out."]}, "run_times": {"this_property": ["Our DFT code, r²SCAN single point, 2 runs (8 atoms): 9 s (36 k-points) and 50 s (147 k-points) on 4 vCPUs.", "Our DFT code, r²SCAN single point with band energies, 3 runs (8 atoms): from 18 s (96 k-points, bands at 5 k-points) to 88 s (96 k-points, bands at 141 k-points) on 4 vCPUs, summing to 2.1 min.", "Our DFT code, HSE06 single point with band energies (8 atoms, 60 k-points, bands at 1 k-point): 2.1 min on 16 vCPUs (AMD EPYC).", "Our DFT code, HSE06 single point (8 atoms, 60 k-points): 2.0 min on 16 vCPUs (AMD EPYC).", "Our DFT code, r²SCAN DFPT Γ-point phonons, permittivity and Born charges with their ground state (8 atoms, 147 k-points, further k-points of its own for the field's response): 9.1 min on 4 vCPUs (Intel Xeon 6975P-C).", "pydefect, finite-size charge corrections, 18 runs: 2 to 3 s each on 4 vCPUs, summing to 37 s.", "Its runs, timed or not, include those on the perfect crystal, and any on an element, but not those behind its hull of competing phases."]}}